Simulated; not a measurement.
{"formula": "K2LaPmTe4", "space_group": "P2/m", "property": "band gap", "method": {"name": "HSE06, without phonons or spin–orbit coupling, but for the values that name the coupling", "program": "our DFT code", "known_error": "In our tests on six semiconductors with 4f electrons in the core, HSE06's gap was narrower than the measured one, mostly an edge of absorption, by 0.35 eV on average and by up to 0.6."}, "notes": ["Real 4f levels can lie within the gap, and absorb light below it.", "Coordinates of k are in the reciprocal axes of the conventional cell.", "The remaining notes are on the crystal's structure and ground state.", "Pm is calculated as trivalent, with its 4f electrons held in the core, so their moment and levels are left out. Its PAW file is pslibrary's, regenerated with an added f projector that was set by agreement with VASP.", "The ground state's values with spin–orbit coupling are our DFT code's without it, plus the changes that VASP finds in r²SCAN, since our DFT code can't add it with our PAW files that hold 4f electrons in the core."], "caution": "The crystal's structure or ground state is in some doubt; see the notes after the results.", "structure": {"cell": {"a": 8.004, "b": 4.619, "c": 8.522, "beta": 108.22}, "sites": [["K", "1a", 0, 0, 0], ["K", "1e", 0.5, 0.5, 0], ["La", "1f", 0, 0.5, 0.5], ["Pm", "1g", 0.5, 0, 0.5], ["Te", "2m", 0.2452, 0, 0.72], ["Te", "2n", 0.2658, 0.5, 0.2824]], "relaxed_in": "r²SCAN+rVV10", "starting_structure": "a calculated one from the Alexandria database"}, "values": {"band_gap_eV": 2.01, "gap_type": "indirect, but nearly direct", "valence_top_at": "Γ", "conduction_bottom_at": "zone-boundary point k = (0.5, 0.5, −0.5)", "least_direct_gap_eV": 2.03, "least_direct_gap_at": "Γ", "band_gap_with_spin_orbit_eV": 1.75, "least_direct_gap_with_spin_orbit_eV": 1.76}, "ground_state": {"method": "r²SCAN+rVV10", "program": "our DFT code", "energy_above_hull_meV_per_atom": 1, "band_gap_eV": 1.69, "band_gap_with_spin_orbit_eV": 1.43, "magnetic_order_without_4f_moments": "none"}, "notes_on_the_results": {"notes": ["The gap with spin–orbit coupling is HSE06's, less the 0.26 eV that the coupling takes from the gap in VASP's r²SCAN on this structure. That is only an estimate, and may be too wide, since VASP's band edges weren't searched for. The least direct gap with it is estimated in the same way. The coupling can't be added in our DFT code, since our PAW files with 4f electrons in the core are only scalar-relativistic.", "The remaining notes are on the crystal's structure and ground state.", "The ground state's band edges weren't searched for again with spin–orbit coupling, so its gap with that may be too wide."]}, "run_times": {"this_property": ["Our DFT code, HSE06 single point with band energies (8 atoms, 45 k-points, bands at 5 k-points): 2.5 min on 16 vCPUs (Intel Xeon)."]}}